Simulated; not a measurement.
{"material": "amorphous SiO₂/largely crystalline HfO₂ with an oxide layer of 50% Mg and 50% Tm, at 3.6×10¹⁴ cations/cm²", "family": "thinner and thicker dipole layers between amorphous silica and largely crystalline hafnia", "design": {"dopant": "Mg", "codopant": "Tm", "share": 50, "cations": 4}, "added_cations_1e14_per_cm2": {"Mg": 1.81, "Tm": 1.81}, "method": "Learned potentials made this structure. NEP89 quenched the two films, and PET-MAD relaxed them, and then, with every mass set to 25 u, melted the middle of the stack at 5000 K, held it at 3200 K for 4.5 ps, cooled it to 1400 K in 9 ps and then to 100 K, and relaxed it. r²SCAN in our DFT code at 500 eV (PAW, Γ point, dipole correction) then relaxed it for up to 12 steps, towards 0.12 eV/Å. Atoms tagged 0 stayed where the potentials put them, and those tagged 2 moved as one body. The undoped stacks' and crystalline oxides' values were calculated beforehand in our DFT code, with the same PAW files. A threshold shift is the vacuum step of a blank, which is the same stack with a layer of HfO₂, less this stack's. The learned potential is poor for open 4f shells, so it melted Lu in place of Tm, and only the DFT relaxation tells the two apart. There Tm is trivalent, with its 4f electrons held in the core, so their levels are left out of the gap. The blank's layer has as many cations as this one. What HSE06 adds to the blank is taken from a blank with eight. No cell was tested for whether bonds still join the silica to the hafnia.", "check_against_measurements": "At this dose the method failed its check. With La, Al and Y, mean shifts from the blank were 0.165 V off, where predicting no shift gives 0.166, though the three came out in the measured order. From the stack with no layer, which wasn't the check's zero, they were 0.05 V off. The measured values were interpolated or scaled from other doses, and the other elements and quantities are unchecked at this one. Measured with Mg alone, in other stacks: −0.2 V (Ritzenthaler et al., ICICDT 2015) and −0.5 V (Sato et al., VLSI Symposium 2008), both at unknown doses. No measured shift was compared for Tm.", "limits": "There is no silicon channel, gate metal or fixed charge, and the layer was put at the interface by hand. The potentials have no explicit long-range electrostatics. PET-MAD's energies favour large dipoles more than r²SCAN's do, so it probably exaggerates differences between layers. The slab's free faces can set its gap. The melt's height is fixed by an assumed volume for each oxide, which the added thickness mostly repeats.", "note": "This is one small glass. Its step scatters from glass to glass by 0.6 to 1.2 V, depending on the layer, so only the mean of many is a prediction. A state's shares are as our DFT code divides it among the atoms, and another division would give other shares.", "caution": "Some of these results are doubtful; see the notes after them.", "zero_of_the_shifts": "The blank only adds HfO₂ to HfO₂, which should shift nothing, yet its vacuum step lies 0.21 ± 0.05 V from that of the stack with no layer, for an unknown cause. So the zero of these shifts is unsure by about that much, and those from the blank were mostly more negative than the measured ones.", "threshold_shift_of_all_cells_V": {"mean": -0.26, "standard_error": 0.084, "cells": 127, "mean_from_the_stack_with_no_layer": -0.047}, "r2SCAN": {"vacuum_step_hafnia_less_silica_eV": 0.815, "slab_gap_eV": 2.727, "highest_filled_state_shares": {"O": 0.96, "Si": 0.0, "Hf": 0.04, "Mg": 0.0, "Tm": 0.0}, "lowest_empty_state_shares": {"O": 0.57, "Si": 0.42, "Hf": 0.0, "Mg": 0.01, "Tm": 0.0}, "threshold_shift_V": -2.681, "largest_force_left_eV_per_angstrom": 0.667, "dopants": {"Mg": {"effective_coordination_number": 3.33, "oxygen_bond_angstrom": 1.941, "share_of_its_oxygens_on_Si": 0.38, "share_of_its_oxygens_on_Hf": 0.62}, "Tm": {"effective_coordination_number": 4.96, "oxygen_bond_angstrom": 2.234, "share_of_its_oxygens_on_Si": 0.36, "share_of_its_oxygens_on_Hf": 0.82}}, "Si_O_Si_bridges": 41, "oxygens_on_one_Si": 13, "O_O_bonds": 0}, "structure_from_the_learned_potentials": {"cell_angstrom": [10.5, 10.5, 28.0], "elements": "O Si O O Si Si O O O O O Si O Si O Si O O Si O O O O Si Si O Si O Si O Si O O O Si Si O O Si O O O Si O Si O Si Si Si O O O Si Si O O O Si O O O O O O O Si O O O O O O O O O Hf Hf O O O O O O O O Hf O O O O O O O Hf O O O O O O Hf Hf O O O O Hf O Hf Hf O O O Hf Hf O O O O Hf O O O Hf O Hf O O O Hf Hf Hf O Hf O Hf O Hf Hf Hf Hf O O Hf Mg Tm O O O O Mg Tm O", "tags": "100000110010011000101101101111001010101110010001001100001110001000001010212211122222122112221212211112211111122111121221112122222222221111221111111111111", "positions_angstrom": [[8.323, 9.552, 9.831], [5.124, 1.172, 6.441], [5.323, 3.706, 8.779], [8.865, 1.651, 6.144], [7.66, 2.62, 6.662], [10.136, 1.412, 7.114], [7.182, 3.478, 13.5], [1.394, 2.357, 14.471], [8.237, 4.099, 6.41], [4.528, 6.225, 8.785], [0.069, 8.992, 12.2], [8.641, 9.618, 8.27], [7.549, 8.554, 5.419], [1.733, 4.905, 17.774], [2.773, 5.883, 12.249], [0.167, 6.698, 8.805], [8.772, 8.165, 7.568], [3.753, 8.69, 9.246], [2.62, 9.739, 9.428], [9.89, 0.076, 7.992], [9.623, 3.048, 13.379], [5.399, 1.182, 13.232], [0.75, 8.021, 8.008], [9.792, 7.595, 11.811], [2.21, 3.378, 15.441], [2.434, 0.303, 8.304], [7.242, 8.8, 10.797], [8.169, 7.894, 11.721], [2.866, 4.352, 11.738], [3.22, 4.326, 10.118], [5.025, 7.752, 8.829], [9.002, 6.321, 5.6], [5.981, 1.727, 10.494], [10.246, 2.674, 8.142], [1.222, 10.117, 12.3], [6.013, 2.256, 8.975], [0.534, 1.084, 12.339], [3.163, 4.462, 7.381], [0.69, 2.551, 13.038], [3.321, 4.946, 18.094], [6.316, 9.848, 11.598], [3.552, 1.296, 6.06], [1.809, 5.321, 7.079], [3.983, 3.477, 12.519], [9.44, 5.14, 6.628], [1.423, 5.681, 8.632], [2.34, 0.419, 6.694], [8.274, 2.939, 12.403], [8.935, 7.883, 5.96], [7.305, 10.165, 7.546], [1.868, 9.971, 10.73], [7.881, 1.367, 12.198], [4.047, 4.688, 8.773], [1.264, 8.144, 6.459], [5.156, 1.198, 8.078], [0.493, 4.634, 6.359], [6.193, 7.928, 9.908], [6.34, 0.941, 11.925], [1.423, 3.549, 11.99], [9.471, 5.82, 8.106], [0.996, 1.225, 6.289], [10.416, 8.448, 5.556], [9.968, 6.544, 12.952], [2.024, 6.709, 6.213], [6.22, 2.295, 5.95], [6.49, 9.203, 6.498], [7.465, 2.416, 8.266], [5.609, 8.139, 7.353], [10.287, 7.128, 10.286], [2.268, 9.375, 6.172], [1.515, 3.554, 16.898], [5.518, 10.246, 5.763], [4.443, 5.018, 22.531], [0.614, 4.819, 18.967], [6.927, 10.267, 20.764], [8.402, 3.267, 22.15], [8.375, 3.985, 15.27], [1.196, 6.417, 17.321], [1.426, 7.627, 14.893], [1.677, 3.264, 20.765], [4.445, 8.516, 22.528], [6.924, 3.268, 20.768], [9.65, 3.276, 20.563], [4.445, 1.517, 22.528], [8.589, 5.001, 18.353], [5.812, 5.018, 21.058], [4.402, 10.269, 20.571], [4.856, 5.301, 14.303], [9.898, 5.066, 15.653], [1.677, 6.764, 20.767], [2.003, 1.512, 22.578], [9.697, 1.519, 22.517], [5.647, 5.009, 18.918], [0.564, 5.014, 21.05], [3.368, 9.867, 16.309], [7.257, 8.518, 22.579], [2.002, 5.012, 22.58], [10.456, 1.63, 18.908], [5.88, 10.336, 16.704], [6.92, 2.395, 18.497], [2.008, 8.354, 16.706], [0.567, 8.513, 21.048], [4.399, 6.769, 20.572], [4.534, 8.005, 13.963], [0.259, 8.42, 18.988], [6.249, 3.235, 16.06], [5.136, 3.364, 14.146], [0.701, 9.831, 16.755], [5.854, 6.878, 15.126], [0.567, 1.513, 21.047], [7.258, 1.516, 22.578], [4.377, 1.586, 18.386], [2.461, 9.99, 13.259], [7.194, 8.728, 17.143], [5.155, 3.336, 17.89], [2.003, 8.515, 22.578], [6.172, 6.9, 17.106], [6.926, 6.767, 20.768], [1.68, 10.264, 20.762], [10.139, 10.258, 18.316], [7.178, 8.444, 15.179], [8.309, 10.359, 17.673], [9.696, 5.019, 22.524], [8.844, 3.096, 18.591], [9.697, 8.515, 22.519], [8.403, 6.765, 22.152], [4.397, 3.272, 20.573], [9.65, 6.768, 20.563], [7.255, 5.017, 22.581], [3.148, 3.263, 22.157], [8.403, 10.265, 22.148], [5.814, 1.516, 21.056], [9.653, 10.268, 20.563], [3.15, 10.263, 22.154], [5.764, 8.652, 18.824], [2.948, 6.526, 14.166], [3.795, 6.954, 16.24], [4.516, 6.727, 18.272], [3.149, 6.763, 22.157], [5.815, 8.517, 21.056], [4.382, 10.116, 18.096], [7.552, 5.794, 14.902], [8.975, 7.662, 17.087], [9.886, 6.543, 18.435], [7.2, 1.337, 16.845], [4.213, 10.034, 14.374], [3.747, 2.825, 15.59], [2.2, 4.821, 14.767], [8.445, 3.697, 11.037], [3.206, 8.369, 18.429], [9.101, 3.444, 9.355], [9.49, 6.938, 14.963], [8.81, 2.55, 16.628]]}, "structure_after_r2SCAN": {"cell_angstrom": [10.5, 10.5, 28.0], "elements": "O Si O O Si Si O O O O O Si O Si O Si O O Si O O O O Si Si O Si O Si O Si O O O Si Si O O Si O O O Si O Si O Si Si Si O O O Si Si O O O Si O O O O O O O Si O O O O O O O O O Hf Hf O O O O O O O O Hf O O O O O O O Hf O O O O O O Hf Hf O O O O Hf O Hf Hf O O O Hf Hf O O O O Hf O O O Hf O Hf O O O Hf Hf Hf O Hf O Hf O Hf Hf Hf Hf O O Hf Mg Tm O O O O Mg Tm O", "tags": "100000110010011000101101101111001010101110010001001100001110001000001010212211122222122112221212211112211111122111121221112122222222221111221111111111111", "positions_angstrom": [[8.369, 9.511, 9.83], [5.124, 1.172, 6.441], [5.323, 3.706, 8.779], [8.865, 1.651, 6.144], [7.66, 2.62, 6.662], [10.136, 1.412, 7.114], [7.24, 3.364, 13.548], [1.393, 2.229, 14.323], [8.237, 4.099, 6.41], [4.528, 6.225, 8.785], [-0.015, 9.02, 12.227], [8.641, 9.618, 8.27], [7.549, 8.554, 5.419], [2.214, 4.575, 17.48], [2.948, 5.805, 12.217], [0.167, 6.698, 8.805], [8.772, 8.165, 7.568], [3.753, 8.69, 9.246], [2.599, 9.718, 9.421], [9.89, 0.076, 7.992], [9.707, 3.1, 13.298], [5.536, 1.178, 13.154], [0.75, 8.021, 8.008], [9.826, 7.579, 11.796], [2.572, 2.89, 15.196], [2.434, 0.303, 8.304], [7.289, 8.744, 10.785], [8.183, 7.786, 11.694], [2.969, 4.298, 11.671], [3.162, 4.292, 10.037], [5.025, 7.752, 8.829], [9.002, 6.321, 5.6], [6.041, 1.679, 10.459], [10.246, 2.674, 8.142], [1.179, 10.115, 12.263], [6.013, 2.256, 8.975], [0.515, 1.098, 12.152], [3.163, 4.462, 7.381], [0.71, 2.523, 12.913], [3.784, 4.638, 17.879], [6.427, 9.825, 11.588], [3.552, 1.296, 6.06], [1.809, 5.321, 7.079], [4.175, 3.391, 12.259], [9.44, 5.14, 6.628], [1.423, 5.681, 8.632], [2.34, 0.419, 6.694], [8.326, 2.97, 12.404], [8.935, 7.883, 5.96], [7.305, 10.165, 7.546], [1.804, 9.863, 10.701], [8.003, 1.389, 12.101], [4.047, 4.688, 8.773], [1.264, 8.144, 6.459], [5.156, 1.198, 8.078], [0.493, 4.634, 6.359], [6.211, 7.924, 9.885], [6.47, 0.92, 11.877], [1.521, 3.533, 11.953], [9.471, 5.82, 8.106], [0.996, 1.225, 6.289], [10.416, 8.448, 5.556], [10.162, 6.502, 12.859], [2.024, 6.709, 6.213], [6.22, 2.295, 5.95], [6.49, 9.203, 6.498], [7.465, 2.416, 8.266], [5.609, 8.139, 7.353], [10.3, 7.178, 10.258], [2.268, 9.375, 6.172], [2.003, 3.192, 16.666], [5.518, 10.246, 5.763], [5.141, 4.684, 22.155], [1.122, 4.472, 18.663], [7.625, 9.933, 20.388], [9.1, 2.933, 21.774], [8.302, 4.054, 15.342], [1.61, 6.004, 16.976], [1.71, 7.314, 14.772], [2.375, 2.93, 20.389], [5.143, 8.182, 22.152], [7.622, 2.934, 20.392], [10.347, 2.942, 20.187], [5.143, 1.183, 22.152], [8.975, 4.493, 18.431], [6.51, 4.684, 20.682], [5.1, 9.935, 20.195], [5.322, 5.322, 13.998], [9.799, 5.223, 16.025], [2.375, 6.43, 20.391], [2.701, 1.178, 22.202], [10.395, 1.185, 22.141], [6.191, 4.766, 18.58], [1.262, 4.68, 20.674], [3.498, 9.653, 16.308], [7.955, 8.184, 22.203], [2.7, 4.678, 22.204], [10.769, 1.232, 18.452], [6.094, 10.099, 16.424], [7.049, 1.812, 18.371], [2.282, 8.033, 16.708], [1.265, 8.179, 20.672], [5.096, 6.435, 20.196], [4.755, 8.051, 13.858], [1.04, 8.128, 18.54], [6.311, 3.225, 15.996], [5.16, 3.313, 13.989], [0.827, 9.407, 16.269], [6.338, 6.926, 14.629], [1.265, 1.179, 20.671], [7.956, 1.182, 22.202], [4.353, 1.307, 18.102], [2.42, 10.024, 13.221], [7.554, 8.604, 16.911], [5.366, 3.011, 17.959], [2.701, 8.181, 22.202], [6.562, 6.716, 16.591], [7.624, 6.433, 20.392], [2.378, 9.93, 20.386], [10.444, 9.815, 17.925], [7.857, 8.357, 14.925], [8.601, 10.27, 17.342], [10.394, 4.685, 22.148], [9.118, 2.554, 18.45], [10.395, 8.182, 22.143], [9.101, 6.431, 21.776], [5.095, 2.938, 20.197], [10.348, 6.434, 20.187], [7.953, 4.683, 22.205], [3.846, 2.929, 21.781], [9.101, 9.931, 21.772], [6.512, 1.182, 20.681], [10.351, 9.934, 20.187], [3.847, 9.929, 21.778], [6.271, 8.308, 18.513], [3.337, 6.392, 14.144], [4.043, 6.741, 16.089], [5.03, 6.472, 17.947], [3.847, 6.429, 21.781], [6.513, 8.183, 20.68], [4.702, 9.861, 17.937], [7.982, 5.797, 14.375], [9.297, 7.639, 17.237], [10.186, 5.975, 18.008], [7.375, 1.142, 16.52], [4.198, 10.148, 14.382], [3.907, 1.962, 15.07], [3.1, 4.322, 14.606], [8.409, 3.763, 11.044], [3.716, 8.048, 18.289], [9.11, 3.388, 9.402], [9.796, 7.065, 14.862], [8.889, 2.482, 16.425]]}, "notes_on_the_results": {"known_limit": "Where our DFT code holds a lanthanide's 4f shell in the core, it uses pslibrary's PAW files with an added f projector. That projector was set by agreement with VASP, so a repeat in VASP isn't wholly independent. "}, "run_times": ["melt and quench of 2 cells with the learned potential PET-MAD, 64 runs (153 atoms): 1,889 to 3,567 s each on 4 vCPUs (AMD EPYC, Intel Xeon).", "r²SCAN relaxation in our DFT code, 128 runs (153 atoms): 100 to 646 s each on 16 vCPUs (AMD EPYC, Intel Xeon).", "HSE06 single point in our DFT code, 4 runs (153 atoms): 414 to 759 s each on 16 vCPUs (AMD EPYC)."]}